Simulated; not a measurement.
{"formula": "C7H9Cl2GaN", "space_group": "C2/m", "property": "effective masses", "method": {"name": "r²SCAN+rVV10 without spin–orbit coupling or phonons, as the bare bands' conductivity masses, averaged over each edge's carriers at 300 K", "program": "The DFT code and BoltzTraP2 26.3.1"}, "notes": ["A carrier's mass is the harmonic mean over directions.", "The distance to the next band is the least at one k-point, among the states within 0.1 eV of the edge.", "Values are capped at 50 mₑ. A heavier mass is only rough, and the interpolation's noise can make it far too light.", "Coordinates of k are in the reciprocal axes of the conventional cell.", "The remaining notes are on the crystal's structure and ground state.", "In a crystal of molecules, the gap in r²SCAN+rVV10 was typically 35 to 45% narrower than by G₀W₀ in our tests."], "structure": {"cell": {"a": 17.2, "b": 7.188, "c": 8.505, "beta": 116.68}, "sites": [["N", "4i", 0.1328, 0, 0.412], ["H", "4i", 0.098, 0, 0.1452], ["H", "4i", 0.1764, 0, 0.6816], ["H", "4i", 0.1969, 0, 0.023], ["H", "4i", 0.3245, 0, 0.8941], ["H", "4i", 0.3715, 0, 0.4982], ["H", "8j", 0.105, 0.3788, 0.1705], ["H", "8j", 0.2042, 0.3785, 0.8512], ["Ga", "4i", 0.0075, 0, 0.3669], ["C", "4i", 0.1523, 0, 0.276], ["C", "4i", 0.1965, 0, 0.5774], ["C", "4i", 0.2378, 0, 0.3007], ["C", "4i", 0.2569, 0, 0.1457], ["C", "4i", 0.284, 0, 0.6158], ["C", "4i", 0.3037, 0, 0.4735], ["C", "4i", 0.3527, 0, 0.8021], ["Cl", "8j", 0.043, 0.2447, 0.8056]], "relaxed_in": "r²SCAN+rVV10", "starting_structure": "a measured one from the Crystallography Open Database"}, "values": {"electron_mass_mₑ": 11, "electron_masses_by_direction_mₑ": {"along b": 4.7, "at 18° from the normal to the bc plane": 22, "at 18° from c": 45}, "electron_density_of_states_mass_mₑ": 10, "effective_density_of_conduction_states_at_300_K_per_cm3": 8e+20, "conduction_bottom_at": "near k = (0, 0.5, 0.5)", "distance_to_the_next_conduction_band_eV": 0.0, "hole_mass_mₑ": 4.3, "hole_masses_by_direction_mₑ": {"along c": 1.8, "along b": 7.4, "normal to the bc plane": "over 50"}, "hole_density_of_states_mass_mₑ": 6.7, "effective_density_of_valence_states_at_300_K_per_cm3": 4.4e+20, "valence_top_at": "zone-boundary point k = (0.5, 0.5, −0.5)", "distance_to_the_next_valence_band_eV": 0.51}, "ground_state": {"method": "r²SCAN+rVV10", "program": "dft", "energy_above_hull_meV_per_atom": 115, "magnetic_order": "none"}, "notes_on_the_results": {"notes": ["The valence band comes within 0.02 eV of its top at a point near k = (0, 0.5, 0.5) too.", "Holes, whose edge lies at the zone-boundary point k = (0.5, 0.5, −0.5): 1.82 mₑ along c, 7.36 along b and 94 normal to the bc plane, with a harmonic mean of 4.31. Their band comes within 0.02 eV of that edge at a point near k = (0, 0.5, 0.5), where the gap counts as direct. Their density-of-states mass, with all bands and valleys, is 6.72 mₑ. At the edge's own wavevector, the next band lies 0.80 eV lower. Among the states within 0.1 eV of the edge, that vertical distance falls to about 0.51 eV."], "on_the_method": {"known_error": "We have no test on crystals of molecules or on bands as narrow as its electrons' and holes', whose masses depend strongly on the functional, and whose real carriers often hop as small polarons."}}, "run_times": {"this_property": ["r²SCAN+rVV10 single point with band energies, 6 runs (40 atoms, 24 k-points): from 6 s (bands at 2 k-points) to 27 s (bands at 320 k-points) on 16 vCPUs, summing to 99 s.", "BoltzTraP2, band interpolation and Boltzmann transport (40 atoms, 3 bands, 276 irreducible k-points): 5 s on 4 vCPUs (AMD EPYC).", "Together these used 27 vCPU-minutes."]}}